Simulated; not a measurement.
{"formula": "C11H8Br2N4", "space_group": "Cc", "property": "electric field gradients and quadrupole couplings", "method": {"name": "r²SCAN+rVV10", "program": "dft", "known_error": "In our tests on 74 crystals, 83 quadrupole couplings of various elements lay typically 10% from the measured ones, and within 25% four times in five, though small ones can be far off."}, "notes": ["The gradients are for atoms at rest. Vzz is the tensor's principal value of largest size. A coupling is the size of eQVzz/h, for the isotope's tabulated quadrupole moment Q (Stone, IAEA, INDC(NDS)-0833, 2021). A site's number counts its element's sites in the structure's order.", "Our tests had no ²H, and no ¹⁴N in a molecule. Where water or a CH₃, NH₃ or NH₄ group turns, a measured coupling is an average, and can be far smaller.", "The remaining notes are on the crystal's structure and ground state.", "In a crystal of molecules, the gap in r²SCAN+rVV10 was typically 35 to 45% narrower than by G₀W₀ in our tests."], "caution": "Some of these results are doubtful; see the notes after them.", "values": {"sites": {"C1": {"Vzz_1e21_V_per_m2": -2.88, "asymmetry": 0.46}, "C2": {"Vzz_1e21_V_per_m2": 2.96, "asymmetry": 0.12}, "C3": {"Vzz_1e21_V_per_m2": 2.52, "asymmetry": 0.84}, "C4": {"Vzz_1e21_V_per_m2": 3.15, "asymmetry": 0.09}, "C5": {"Vzz_1e21_V_per_m2": -1.52, "asymmetry": 0.4}, "C6": {"Vzz_1e21_V_per_m2": 2.81, "asymmetry": 0.73}, "C7": {"Vzz_1e21_V_per_m2": 2.55, "asymmetry": 0.52}, "C8": {"Vzz_1e21_V_per_m2": 3.6, "asymmetry": 0.5}, "C9": {"Vzz_1e21_V_per_m2": 2.57, "asymmetry": 0.63}, "C10": {"Vzz_1e21_V_per_m2": 2.64, "asymmetry": 0.34}, "C11": {"Vzz_1e21_V_per_m2": 4.1, "asymmetry": 0.14}, "H1": {"Vzz_1e21_V_per_m2": 2.88, "asymmetry": 0.03, "isotope": "2H", "quadrupole_coupling_size_MHz": 0.199, "highest_NQR_line_MHz": 0.151}, "H2": {"Vzz_1e21_V_per_m2": 3.64, "asymmetry": 0.16, "isotope": "2H", "quadrupole_coupling_size_MHz": 0.251, "highest_NQR_line_MHz": 0.199}, "H3": {"Vzz_1e21_V_per_m2": 3.56, "asymmetry": 0.15, "isotope": "2H", "quadrupole_coupling_size_MHz": 0.246, "highest_NQR_line_MHz": 0.194}, "H4": {"Vzz_1e21_V_per_m2": 2.63, "asymmetry": 0.06, "isotope": "2H", "quadrupole_coupling_size_MHz": 0.181, "highest_NQR_line_MHz": 0.139}, "H5": {"Vzz_1e21_V_per_m2": 2.78, "asymmetry": 0.08, "isotope": "2H", "quadrupole_coupling_size_MHz": 0.192, "highest_NQR_line_MHz": 0.148}, "H6": {"Vzz_1e21_V_per_m2": 2.79, "asymmetry": 0.09, "isotope": "2H", "quadrupole_coupling_size_MHz": 0.193, "highest_NQR_line_MHz": 0.149}, "H7": {"Vzz_1e21_V_per_m2": 2.87, "asymmetry": 0.06, "isotope": "2H", "quadrupole_coupling_size_MHz": 0.199, "highest_NQR_line_MHz": 0.152}, "H8": {"Vzz_1e21_V_per_m2": 2.7, "asymmetry": 0.06, "isotope": "2H", "quadrupole_coupling_size_MHz": 0.187, "highest_NQR_line_MHz": 0.143}, "N1": {"Vzz_1e21_V_per_m2": -8.97, "asymmetry": 0.11, "isotope": "14N", "quadrupole_coupling_size_MHz": 4.43, "highest_NQR_line_MHz": 3.44}, "N2": {"Vzz_1e21_V_per_m2": -9.8, "asymmetry": 0.25, "isotope": "14N", "quadrupole_coupling_size_MHz": 4.85, "highest_NQR_line_MHz": 3.94}, "N3": {"Vzz_1e21_V_per_m2": -7.53, "asymmetry": 0.29, "isotope": "14N", "quadrupole_coupling_size_MHz": 3.72, "highest_NQR_line_MHz": 3.06}, "N4": {"Vzz_1e21_V_per_m2": -8.55, "asymmetry": 0.06, "isotope": "14N", "quadrupole_coupling_size_MHz": 4.22, "highest_NQR_line_MHz": 3.24}, "Br1": {"Vzz_1e21_V_per_m2": 72.9, "asymmetry": 0.03, "Vzz_axis": "towards a neighbouring C", "isotope": "79Br", "quadrupole_coupling_size_MHz": 544, "highest_NQR_line_MHz": 272}, "Br2": {"Vzz_1e21_V_per_m2": 70.8, "asymmetry": 0.11, "Vzz_axis": "towards a neighbouring C", "isotope": "79Br", "quadrupole_coupling_size_MHz": 528, "highest_NQR_line_MHz": 265}}}, "structure": {"cell": {"a": 24.751, "b": 3.79, "c": 14.961, "beta": 126.29}, "sites": [["C", "4a", 0, 0.0364, 0], ["C", "4a", 0.0065, 0.374, 0.8486], ["C", "4a", 0.0635, 0.2531, 0.9489], ["C", "4a", 0.1312, 0.3124, 0.9817], ["C", "4a", 0.2046, 0.4036, 0.4549], ["C", "4a", 0.2072, 0.2656, 0.3688], ["C", "4a", 0.2635, 0.41, 0.5627], ["C", "4a", 0.2702, 0.1435, 0.4023], ["C", "4a", 0.3255, 0.164, 0.5114], ["C", "4a", 0.4399, 0.368, 0.4013], ["C", "4a", 0.4439, 0.1923, 0.3239], ["H", "4a", 0.0123, 0.5249, 0.7934], ["H", "4a", 0.1091, 0.3403, 0.252], ["H", "4a", 0.1479, 0.1264, 0.2029], ["H", "4a", 0.1713, 0.1851, 0.0593], ["H", "4a", 0.2621, 0.5095, 0.6295], ["H", "4a", 0.3738, 0.0691, 0.5355], ["H", "4a", 0.3924, 0.4233, 0.3869], ["H", "4a", 0.3987, 0.1005, 0.2465], ["N", "4a", 0.0598, 0.0833, 0.0245], ["N", "4a", 0.1412, 0.4935, 0.4228], ["N", "4a", 0.1521, 0.2682, 0.2639], ["N", "4a", 0.3228, 0.295, 0.5919], ["Br", "4a", 0.2782, 0.051, 0.7935], ["Br", "4a", 0.4962, 0.3355, 0.114]], "relaxed_in": "r²SCAN+rVV10", "starting_structure": "a measured one from the Crystallography Open Database"}, "ground_state": {"method": "r²SCAN+rVV10", "program": "dft", "energy_above_hull_meV_per_atom": 331, "magnetic_order": "none"}, "notes_on_the_results": {"notes": ["By Löwdin's projections, Br1's p orbital along the axis of Vzz holds 1.21 electrons, and the two across it 1.94 each on average; Br2's p orbital along the axis of Vzz holds 1.22 electrons, and the two across it 1.94 each on average. These counts move charge from anions to cations, so they compare only between sites with like neighbours, and to about 0.03 electron. In our tests such counts followed large changes of a gradient, but not always those of about 10%.", "Where the asymmetry is near 1, Vzz's sign and axis say little."]}, "run_times": {"this_property": ["r²SCAN+rVV10 single point with electric field gradients (50 atoms, 80 k-points): 26 s on 16 vCPUs (AMD EPYC).", "r²SCAN+rVV10 single point (50 atoms, 80 k-points): 45 s on 16 vCPUs (Intel Xeon).", "Together these used 19 vCPU-minutes."]}}